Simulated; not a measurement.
{"formula": "BaAm(PO4)2", "space_group": "C2/c", "property": "electric field gradients and quadrupole couplings", "method": {"name": "r²SCAN", "program": "dft", "known_error": "In our tests on 74 crystals, none a known magnet or with a U, 83 quadrupole couplings lay typically 10% from the measured ones, but small ones can be far off, and in four salts with nearly degenerate d orbitals Fe's Mössbauer splittings were mostly 1.6 to 3 times too large."}, "notes": ["The gradients are for atoms at rest. Vzz is the tensor's principal value of largest size. A coupling is the size of eQVzz/h, for the isotope's tabulated quadrupole moment Q (Stone, IAEA, INDC(NDS)-0833, 2021). A site's number counts its element's sites in the structure's order.", "Spin–orbit coupling is left out, which can move the gradients at and beside Am. In our tests it moved some heavy elements' by next to nothing, and Bi's in Bi₂Se₃ by over half.", "The gradients are those of the magnetic state, whose order, uneven filling of the orbitals or slight distortion can give a site a gradient or an asymmetry that the structure's symmetry forbids. Where it makes a site's atoms differ, the largest is given. An NQR line leaves out the hyperfine field of that order, which would split it.", "The remaining notes are on the crystal's structure and ground state.", "Nearly all the compounds of Am from which the hull is built are copies of like elements' compounds, so a missing competing phase is likelier than usual.", "A partly filled 5f shell has several states in r²SCAN, and a calculation can end in one that is up to 0.1 eV per atom above the lowest, with another gap and another ranking of the magnetic orders. In our tests against measurement, r²SCAN bound trivalent americium too weakly, by about 0.8 eV for each Am atom, and tetravalent by 0.4. So it can make americium divalent where it really isn't.", "r²SCAN puts the filled 5f levels of americium too high and the empty ones too low, so the real gap may be much wider than r²SCAN's, as it was by 1.5 to 2 eV in our tests of three dioxides.", "r²SCAN can choose the wrong magnetic order, or give one to a crystal that really has none."], "caution": "Some of these results are doubtful; see the notes after them.", "structure": {"cell": {"a": 12.8, "b": 5.332, "c": 9.313, "beta": 102.58}, "sites": [["Ba", "4c", 0.25, 0.25, 0], ["Am", "4e", 0, 0.1915, 0.25], ["P", "8f", 0.0892, 0.259, 0.6116], ["O", "8f", 0.0295, 0.1932, 0.9116], ["O", "8f", 0.1157, 0.4866, 0.1879], ["O", "8f", 0.1253, 0.2722, 0.4634], ["O", "8f", 0.1483, 0.0416, 0.7064]], "relaxed_in": "r²SCAN", "starting_structure": "a guess, made by putting other elements into another crystal's structure, with its cell estimated from like compounds, by learned potentials and a fit to DFT's volumes"}, "values": {"sites": {"Ba": {"Vzz_1e21_V_per_m2": -8.63, "asymmetry": 0.53, "isotope": "137Ba", "quadrupole_coupling_size_MHz": 49.3, "highest_NQR_line_MHz": 25.8}, "Am": {"Vzz_1e21_V_per_m2": null}, "P": {"Vzz_1e21_V_per_m2": -0.85, "asymmetry": 0.49}, "O1": {"Vzz_1e21_V_per_m2": 6.89, "asymmetry": 0.63, "Vzz_axis": "towards a neighbouring P", "isotope": "17O", "quadrupole_coupling_size_MHz": 4.27, "highest_NQR_line_MHz": 1.2}, "O2": {"Vzz_1e21_V_per_m2": 8.27, "asymmetry": 0.18, "Vzz_axis": "towards a neighbouring P", "isotope": "17O", "quadrupole_coupling_size_MHz": 5.12, "highest_NQR_line_MHz": 1.53}, "O3": {"Vzz_1e21_V_per_m2": 7.45, "asymmetry": 0.43, "Vzz_axis": "towards a neighbouring P", "isotope": "17O", "quadrupole_coupling_size_MHz": 4.61, "highest_NQR_line_MHz": 1.34}, "O4": {"Vzz_1e21_V_per_m2": 6.65, "asymmetry": 0.69, "Vzz_axis": "at 14° to its shortest bond (to P)", "isotope": "17O", "quadrupole_coupling_size_MHz": 4.11, "highest_NQR_line_MHz": 1.14}}}, "ground_state": {"method": "r²SCAN", "program": "dft", "energy_above_hull_meV_per_atom": 0, "magnetic_order": "ferromagnetic", "kind_of_order_is_decided_in_this_method": false}, "notes_on_the_results": {"notes": ["In 10²¹ V/m², Vzz comes out as −20.1 (asymmetry 0.91) at Am. That isn't given as a value, since the f shell may be partly filled, and this calculation can't be relied on for which of its orbitals are filled.", "By Löwdin's projections, O1's p orbital along the axis of Vzz holds 1.56 electrons, and the two across it 1.74 each on average; O2's p orbital along the axis of Vzz holds 1.53 electrons, and the two across it 1.74 each on average; O3's p orbital along the axis of Vzz holds 1.54 electrons, and the two across it 1.73 each on average. These counts move charge from anions to cations, so they compare only between sites with like neighbours, and to about 0.03 electron. In our tests such counts followed large changes of a gradient, but not always those of about 10%.", "Where the asymmetry is near 1, Vzz's sign and axis say little.", "The remaining notes are on the crystal's structure and ground state.", "The ground state's moments on americium are the spins alone, without the orbital moments that spin–orbit coupling brings. The real moments on americium, and their order, may be quite different, or they may vanish.", "The magnetic order is undecided, since the lowest states are too close to rank with confidence."]}, "run_times": {"this_property": ["r²SCAN single point with electric field gradients (24 atoms, 120 k-points, spin-polarised): 25 s on 16 vCPUs (AMD EPYC).", "r²SCAN single point (24 atoms, 120 k-points, spin-polarised): 36 s on 16 vCPUs (AMD EPYC).", "Together these used 16 vCPU-minutes."]}}